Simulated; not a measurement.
{"formula": "Y2VO4(PO4)", "space_group": "I-4m2", "property": "Pockels effect", "method": {"name": "r²SCAN perturbation theory for χ⁽²⁾, the Raman tensors, the Born charges and the vibrations at Γ, in a clamped cell at 0 K and at low optical frequency", "program": "The DFT code, with our own scripts for combining those by Veithen, Gonze and Ghosez's formula", "known_error": "In our tests on ten bulk crystals with gaps over 1.5 eV in r²SCAN, a main entry was typically 16% from the measured one and 0.6 to 1.3 times it, but three or four times off against films of AlN and GaN, and other entries were rougher."}, "notes": ["r is in Voigt's notation, with x, y and z along a, b and c. Symmetry gives the entries that aren't listed, and all change sign in the inverted crystal.", "Each largest value is over all polarisations of the light and directions of the field. The field's sense, which isn't given, is the one that makes r positive, and its parts' signs follow that.", "A field E changes the refractive index n by −n³rE/2.", "The remaining notes are on the crystal's structure and ground state.", "In our tests on thirteen oxides of pentavalent V, the gap in r²SCAN was from 13% narrower than the measured one to 30% wider, and more often wider."], "structure": {"cell": {"a": 7.03, "c": 6.154}, "sites": [["Y", "2a", 0, 0, 0], ["Y", "2c", 0, 0.5, 0.25], ["V", "2b", 0, 0, 0.5], ["P", "2d", 0, 0.5, 0.75], ["O", "8i", 0.1846, 0, 0.6786], ["O", "8i", 0.3275, 0, 0.0938]], "relaxed_in": "r²SCAN", "starting_structure": "a calculated one, made by putting other elements into a structure from the Materials Project or the Crystallography Open Database and relaxing it with the learned potential PET-OMat"}, "values": {"largest_r_pm_per_V": 1.02, "largest_n3r_pm_per_V": 6.23, "largest_n3r_over_the_permittivity_along_the_field_pm_per_V": 0.55, "of_the_largest_r": {"light_polarised": "along a", "field": "along c", "electrons_part_pm_per_V": 0.41, "ions_part_pm_per_V": 0.61, "clamped_permittivity_along_the_field": 12.2, "vibrations_that_give_most": [{"frequency_cm-1": 848, "part_pm_per_V": -0.86, "kinetic_energy": "65% on O and 34% on V"}, {"frequency_cm-1": 257, "part_pm_per_V": 0.58, "kinetic_energy": "51% on O, 38% on Y and 11% on P"}, {"frequency_cm-1": 293, "part_pm_per_V": 0.43, "kinetic_energy": "47% on O, 28% on Y and 20% on V"}]}, "of_the_largest_n3r_over_the_permittivity": {"light_polarised": "at θ = 56° from z and φ = 0° from x", "field": "at θ = 54° from z and φ = 0° from x", "refractive_index": 1.874, "r_pm_per_V": 0.85, "electrons_part_pm_per_V": 0.42, "ions_part_pm_per_V": 0.42, "clamped_permittivity_along_the_field": 10.1, "vibrations_that_give_most": [{"frequency_cm-1": 204, "part_pm_per_V": 0.55, "kinetic_energy": "43% on O, 42% on Y and 14% on P"}, {"frequency_cm-1": 848, "part_pm_per_V": -0.35, "kinetic_energy": "65% on O and 34% on V"}]}, "r_pm_per_V": {"r13": -1.02, "r51": -0.58}, "electrons_parts_pm_per_V": {"r13": -0.41, "r51": -0.34}, "ions_parts_pm_per_V": {"r13": -0.61, "r51": -0.24}, "refractive_indices_for_light_polarised": {"across c": 1.829, "along c": 1.991}}, "ground_state": {"method": "r²SCAN", "program": "dft", "energy_above_hull_meV_per_atom": 6, "magnetic_order": "none"}, "notes_on_the_results": {"notes": ["The electrons' response keeps r²SCAN's own gap, which is about 3.4 eV on its k-mesh, though a mesh can miss the band edges. The cell is clamped, as above its acoustic resonances, so the part that a piezoelectric strain adds is left out.", "The product n³r is largest for about the same light and field as r."]}, "run_times": {"this_property": ["r²SCAN DFPT Raman tensors and χ⁽²⁾ with their ground state (12 atoms, 3×3×3 k-mesh, further k-points of its own for the field's response): 27 s on 16 vCPUs (AMD EPYC).", "r²SCAN DFPT Γ-point phonons, permittivity and Born charges with their ground state (12 atoms, 4×4×4 k-mesh, further k-points of its own for the field's response): 20 s on 16 vCPUs (AMD EPYC).", "Together these used 13 vCPU-minutes."]}}